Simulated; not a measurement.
{"formula": "Al5Si", "space_group": "Cmmm", "property": "electron–phonon coupling and superconductivity", "method": {"name": "Harmonic phonons and their coupling to the electrons by linear response in r²SCAN, without spin–orbit coupling, and then the isotropic Eliashberg equations, with an assumed μ* of 0.13, the conventional value (arXiv:cond-mat/9604124), which we take at the phonons' root mean square energy", "program": "dft", "known_error": "In our tests on 39 superconductors it gave 0.3 to 5.5 times the measured transition temperature, and typically 1.3 times, on 20 its λ was typically 1.5 times the value inferred from experiment, and a few metals that hardly superconduct, or don't, got transitions of up to 12 K."}, "notes": ["The mesh of phonons stands for a supercell 12 Å wide. The electrons' smearing of 0.4 eV, with which the phonons were calculated, can hide a weak charge-density wave. For the sums over the Fermi surface, the phonons and their coupling were interpolated onto a much denser mesh.", "Our own script gets the gap at 0 K, which is Δ and not 2Δ, from the isotropic transition by Mitrović's fit, the coherence length from that gap, and the penetration depth from λ and the plasma energy, as means over directions for a crystal without defects."], "values": {"electron_phonon_coupling_lambda": 0.63, "lambda_by_the_element_that_moves": {"Al": 0.49, "Si": 0.14}, "three_lowest_branches_share_of_lambda_percent": 26, "most_strongly_coupled_share_of_the_zone_that_gives_half_of_lambda_percent": 43, "superconducting_temperature_K": 4.3, "superconducting_temperature_at_other_mu_star_K": {"0.10": 6.2, "0.16": 2.8}, "superconducting_temperature_anisotropic_K": 4.7, "superconducting_temperature_by_mcmillans_formula_K": 4.8, "superconducting_temperature_by_allen_and_dynes_formula_K": 4.9, "superconducting_gap_meV": 0.66, "gap_spread_percent": 47, "london_penetration_depth_nm": 23, "coherence_length_nm": 270, "sommerfeld_coefficient_with_phonon_enhancement_mJ_per_K2_per_mol_of_formula_units": 8.7, "states_of_both_spins_at_fermi_level_per_eV_per_atom": 0.38, "plasma_energy_eV": 11.1, "root_mean_square_fermi_speed_1e6_m_per_s": 1.39, "coupling_weighted_logarithmic_mean_phonon_energy_meV": 22, "coupling_weighted_root_mean_square_phonon_energy_meV": 26, "lambda_times_mean_square_phonon_energy_meV2": 440, "phonon_energy_below_which_half_of_lambda_lies_meV": 22, "highest_phonon_energy_meV": 45}, "structure": {"cell": {"a": 3.966, "b": 11.783, "c": 3.981}, "sites": [["Al", "2a", 0, 0, 0], ["Al", "4i", 0, 0.3343, 0], ["Al", "4j", 0, 0.1661, 0.5], ["Si", "2c", 0.5, 0, 0.5]], "relaxed_in": "r²SCAN", "starting_structure": "a calculated one from the Alexandria database"}, "ground_state": {"method": "r²SCAN", "program": "dft", "energy_above_hull_meV_per_atom": 96, "magnetic_order": "none"}, "notes_on_the_results": {"notes": ["The anisotropic transition temperature is from equations that let the gap vary over the Fermi surface, and follow the density of states away from the Fermi level. At a quarter of that temperature, the middle 90% of the states at the Fermi level have gaps of 0.53 to 0.85 meV, a spread of 47% of their mean.", "With an eighth of the points on the mesh for the Fermi surface, λ comes out within 1%, and the transition within 0.1 K. The full mesh's density of states is within 3% of the converged one. The phonons' own mesh wasn't refined. The phonons were calculated directly at none of the wavevectors that would double the primitive cell, so an instability there could be missed."]}, "run_times": {"this_property": ["r²SCAN single point (6 atoms, 120 k-points): 3 s on 4 vCPUs (Intel Xeon 6975P-C).", "r²SCAN relaxation, 2 runs (6 atoms): 12 s (400 k-points, 6 steps) and 21 s (972 k-points, 7 steps) on 4 vCPUs (Intel Xeon).", "r²SCAN DFPT electron–phonon coupling with its ground state, Boltzmann resistivity and Eliashberg equations (6 atoms, 405 k-points, 15-point q-mesh, 15,000-point fine k- and q-mesh): 67 min on 16 vCPUs (AMD EPYC).", "Together these used 18 vCPU-hours."]}}